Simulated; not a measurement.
{"formula": "Y6SnP3S2", "space_group": "C2/m", "property": "Bader charges", "method": {"name": "r²SCAN, with Bader's analysis of the density", "program": "our DFT code", "known_error": "In our tests on over 100 crystals, our DFT code's and VASP's mean charges of an element differed by 0.01 e in the median, and by about 0.3 e at most, in perchlorates, where our DFT code's match a calculation with all the electrons."}, "notes": ["Sites are numbered by element in the order of the structure's list, and are given only where an element's atoms differ by 0.05 e or more.", "A Bader charge is not an oxidation state: in a salt it's usually smaller, and in an alloy it also counts how the atoms share the space.", "Our own script averages the atoms' charges, and gives any maximum of the density on a bond between two like atoms of a non-metal or metalloid to those atoms.", "Electrons between the atoms, as in an electride, count as an atom's unless the density has a maximum there.", "The values leave out spin–orbit coupling."], "structure": {"cell": {"a": 17.705, "b": 4.011, "c": 8.185, "beta": 103.45}, "sites": [["Y", "4i", 0.1654, 0, 0.5894], ["Y", "4i", 0.1726, 0, 0.0812], ["Y", "4i", 0.4996, 0, 0.2673], ["Sn", "2a", 0, 0, 0], ["P", "2c", 0, 0, 0.5], ["P", "4i", 0.3327, 0, 0.1696], ["S", "4i", 0.3297, 0, 0.6594]], "relaxed_in": "r²SCAN", "starting_structure": "a calculated one from the Alexandria database"}, "values": {"mean_charges_e": {"Y": 1.8, "Sn": -1.77, "P": -1.97, "S": -1.55}, "charges_of_unlike_sites_e": {"Y1": 1.87, "Y2": 1.8, "Y3": 1.72}, "mean_basin_volumes_Å3": {"Y": 15.6, "Sn": 37.9, "P": 30.9, "S": 29.3}}, "ground_state": {"method": "r²SCAN", "program": "our DFT code", "energy_above_hull_meV_per_atom": 55, "magnetic_order": "none"}, "run_times": {"this_property": ["Our DFT code, r²SCAN single point with Bader charges (12 atoms, 288 k-points): 15 s on 16 vCPUs (AMD EPYC)."]}}